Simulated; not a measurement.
{"formula": "Cs2Nd2PaS6", "space_group": "C2/m", "property": "magnetic ground state among collinear orders", "method": {"name": "r²SCAN+rVV10", "program": "our DFT code", "known_error": "On compounds of Ce, Yb and the actinides in our tests, it told rightly whether a magnet has a net moment or is an antiferromagnet in 29 of 41, and gave moments to 30 of 43 that have no magnetic order. Its competing phases and elements may have used any of our builds. Put on one zero, their energies agreed within 0.13 meV per atom in nine of ten, but about one magnetic run in fifty ended in another state."}, "notes": ["The moments are spins alone, and a site's is that within a sphere whose radius is about 0.4 of its atom's shortest bond.", "The values with spin–orbit coupling rest on a further run, with no atom moved and the spins started along c. All the others leave it out. That run, and the one without it on the same k-points, are VASP's in r²SCAN, since our DFT code can't add it with our PAW files that hold 4f electrons in the core. VASP's hold them there too.", "Few compounds of Pa have been made, so a missing competing phase is likelier than usual.", "Nd is calculated as trivalent, with its 4f electrons held in the core, so their moment and levels are left out. Its PAW file is pslibrary's, regenerated with an added f projector that was set by agreement with VASP.", "A partly filled 5f shell has several states in r²SCAN, and a calculation can end in one that is up to 0.1 eV per atom above the lowest, with another gap and another ranking of the magnetic orders.", "The moments on protactinium are the spins alone, without the orbital moment, which opposes the spin and is usually as large or larger. The real moments on protactinium, and their order, may be quite different, or they may vanish.", "r²SCAN puts the filled 5f levels of protactinium too high and the empty ones too low, so the real gap may be much wider than r²SCAN's.", "The ground state's values with spin–orbit coupling are our DFT code's without it, plus the changes that VASP finds in r²SCAN, since our DFT code can't add it with our PAW files that hold 4f electrons in the core."], "caution": "Some of these results are doubtful; see the notes after them.", "values": {"magnetic_order_without_4f_moments": "ferromagnetic", "kind_of_order_is_decided_in_this_method": false, "net_moment_without_4f_moments_μB_per_formula_unit": 1.0, "magnetisation_without_4f_moments_T": 0.032, "site_moments_without_4f_moments_μB": {"Pa": 0.89}, "with_spin_orbit": {"sizes_of_spin_moments_without_4f_moments_μB": {"Pa": 0.86}, "net_spin_moment_without_4f_moments_μB_per_formula_unit": 0.95}, "without_it_on_the_same_k_points": {"sizes_of_spin_moments_without_4f_moments_μB": {"Pa": 0.91}, "net_spin_moment_without_4f_moments_μB_per_formula_unit": 1.0}, "list_of_orders": [{"order": "parallel spins", "energy_meV_per_magnetic_atom": 0}, {"order": "spins opposed in none of the Pa–Pa pairs at 7.16 Å and all at 8.52 Å", "energy_meV_per_magnetic_atom": 0.0}, {"order": "spins opposed in half of the Pa–Pa pairs at 7.16 Å and none at 8.52 Å", "energy_meV_per_magnetic_atom": 2.9}, {"order": "spins opposed in half of the Pa–Pa pairs at 7.16 Å and all at 8.52 Å", "energy_meV_per_magnetic_atom": 3.0}, {"order": "spins opposed in all of the Pa–Pa pairs at 7.16 Å and none at 8.52 Å", "energy_meV_per_magnetic_atom": 3.3}]}, "structure": {"cell": {"a": 7.18, "b": 12.393, "c": 8.524, "beta": 106.64}, "sites": [["Cs", "4g", 0, 0.1697, 0], ["Nd", "4h", 0, 0.3339, 0.5], ["Pa", "2c", 0, 0, 0.5], ["S", "4i", 0.2583, 0, 0.3176], ["S", "8j", 0.2224, 0.1617, 0.6823]], "relaxed_in": "r²SCAN+rVV10", "starting_structure": "a calculated one from the Alexandria database"}, "ground_state": {"method": "r²SCAN+rVV10", "program": "our DFT code", "energy_above_hull_meV_per_atom": 19}, "notes_on_the_results": {"notes": ["By their coarse meshes of k-points, the list's energies can be several meV off.", "The magnetic order is undecided, since the lowest states are too close to rank with confidence. One of them has opposed spins and no net moment, and the values are for another.", "This is the lowest state found from eight collinear starts. The list's distances and energies, per Pa, are from rougher runs with fewer k-points, on the structure relaxed from parallel spins. With the full k-points, and relaxed only where that promised a gain, the best other state lies within 0.1 meV per Pa of it. In the rougher runs, an opposed order at +3.1 meV per Pa has a gap in r²SCAN+rVV10 that is 0.06 eV wider than parallel spins'. The list leaves out further states, from +3.1 up.", "The ground state's band edges weren't searched for again with spin–orbit coupling, so its gap with that may be too wide."]}}